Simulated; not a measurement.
{"formula": "CaMo3(BO3)4", "space_group": "C2", "property": "lattice thermal conductivity", "of": {"temperature_K": 300}, "method": {"name": "the phonons' Boltzmann equation with three-phonon, four-phonon and isotope scattering but none by spins, and wave-like tunnelling between branches, on forces from r²SCAN+U", "program": "The DFT code, phono3py 4.13 and FourPhonon 1.3, with our own scripts for the force constants", "known_error": "Our test against measurement left out runs that failed such a check."}, "notes": ["The crystal is taken as perfectly ordered, and any mixing of its elements on one kind of site, as in a solid solution, would usually lower the conductivity, and greatly if their masses differ widely.", "The forces are those of the ferromagnetic state that was calculated, at 0 K. Heat that the spins carry is left out, and so is their scattering of phonons. That scattering would lower the lattice's part, above all where the spins are disordered. In our test at 300 K, MnF₂, MnO and MnTe, and NiO and Fe₂O₃ with a U, came out at 0.7 to 1.4 times their measured conductivities, but Cr₂O₃ at 3.4 times.", "An element's sites are numbered in the order in which the structure lists them.", "Wavevectors q are in the reciprocal axes of the conventional cell. After ≡ comes the shortest equivalent one.", "The remaining notes are on the crystal's structure and ground state.", "The gap in r²SCAN+U may be too narrow, but a U on Mo or W can also open a gap in a crystal that is really a metal.", "r²SCAN+U can choose the wrong magnetic order, or give one to a crystal that really has none.", "With a U, an order of the d orbitals can distort a crystal far more than it really does."], "caution": "Some of these results are doubtful; see the notes after them.", "values": {"conductivity_W_per_m_K": null}, "structure": {"cell": {"a": 7.74, "b": 9.726, "c": 6.263, "beta": 111.65}, "sites": [["Ca", "2a", 0, 0, 0], ["Mo", "2a", 0, 0.4427, 0], ["Mo", "4c", 0.2261, 0.7698, 0.5499], ["B", "2b", 0, 0.0484, 0.5], ["B", "2b", 0, 0.4953, 0.5], ["B", "4c", 0.2204, 0.7223, 0.0563], ["O", "2b", 0, 0.6349, 0.5], ["O", "2b", 0, 0.906, 0.5], ["O", "4c", 0.0638, 0.4243, 0.3539], ["O", "4c", 0.0752, 0.1126, 0.3608], ["O", "4c", 0.1677, 0.7992, 0.1999], ["O", "4c", 0.1959, 0.5826, 0.0224], ["O", "4c", 0.1965, 0.2905, 0.08]], "relaxed_in": "r²SCAN+U (U = 2.7 eV on Mo)", "starting_structure": "a calculated one from the Alexandria database"}, "ground_state": {"method": "r²SCAN+U", "program": "dft", "energy_above_hull_meV_per_atom": 58, "magnetic_order": "ferromagnetic"}, "notes_on_the_results": {"notes": ["Those differ slightly, which adds to the error of any difference between the runs, and can by itself fail a check.", "The conductivity isn't settled, since the fitted force constants miss the cubic forces by 37.0%, where the limit is 25%. That is a failure of the fit, which in a magnet or a metal can come of the electrons changing their state as the atoms move.", "The solution itself came to 5.46 W/(m K), as a mean over directions. That and the figures below may be far off, and count as no values. The force constants were fitted to the forces in 70 randomly displaced supercells, with Born charges found by perturbation theory with PBEsol+U, on the crystal as relaxed in that, with a U of 4.38 eV on Mo.", "By direction, the solution came to 5.56 W/(m K) along a, 5.08 along b and 5.84 along c, and its principal values are 5.08, 5.43 and 5.86. The lowest lies along b.", "The heat capacity is 2.41 MJ/(m³ K). In displacements as large as classical thermal motion's, the cubic forces are 15% of the harmonic ones. The strongest bonds set that figure, which says little of a loosely held atom. Over all the modes, most of which carry little heat, the phonons' widths are on average 1.8% of their frequencies. Four-phonon collisions make 10% of the scattering of those that carry the heat.", "Half of the heat is carried by phonons below 69 cm⁻¹, and nine tenths below 157, in a spectrum that reaches 1404 and whose widest gap runs from 755 to 954. Half is carried by free paths of over 41 nm, in modes that hold 0.61% of the heat capacity. Half is carried by phonons that are faster than 3.8 km/s, and half by those that live longer than 8.7 ps. These medians follow whichever modes still carry the heat, so more scattering can raise them.", "By frequency, in steps of 25 cm⁻¹ from zero, the shares of the heat are 4, 22, 29, 22, 7, 5, 3, 2 and 2%, with 4% above 225. By branch, counted from the lowest at each wavevector, the first 6 carry 26, 33, 22, 2, 2 and 2%, and the other 54 together 12%.", "These are the 8 modes with the largest shares of the heat on this mesh of 350 wavevectors, each with its number of equivalent wavevectors, its frequency, speed and lifetime, and their joint share: branch 2 at q = (0, 0, 1/7), ×2, 30 cm⁻¹, 4.1 km/s, 69 ps, 4.5%; branch 3 at q = (0, 0, 1/7), ×2, 65 cm⁻¹, 7.9 km/s, 12 ps, 3.0%; branch 3 at q = (1/5, 0, −1/7), ×2, 76 cm⁻¹, 7.6 km/s, 11 ps, 2.8%; branch 3 at q = (0, 1/5, 1/7), ×4, 75 cm⁻¹, 6.9 km/s, 9.1 ps, 2.8%; branch 3 at q = (0, 1/5, 0), ×2, 59 cm⁻¹, 8.3 km/s, 12 ps, 2.8%; branch 2 at q = (1/5, 1/5, 0), ×4, 37 cm⁻¹, 3.8 km/s, 27 ps, 2.7%; branch 1 at q = (0, 0, 1/7), ×2, 22 cm⁻¹, 3.2 km/s, 58 ps, 2.4%; branch 3 at q = (1/5, 1/5, 0), ×4, 88 cm⁻¹, 6.9 km/s, 7.1 ps, 2.3%. The modes nearest Γ also stand for the longer waves that the mesh misses, so their shares, and those of the lowest frequencies, depend on the mesh.", "It would be 11% higher without four-phonon scattering, 1% higher with one isotope of each element, and the same by relaxation times. Tunnelling between modes gives 8% of it, or 0.44 W/(m K), which is left out of the shares of the heat above. Our own correction for the longest sound waves, which phono3py's mesh samples poorly, gives 17% of the conductivity. In grains of 100 nm, whose walls scatter every phonon, it is 3.77 W/(m K), or 69% as much. That includes 0.45 W/(m K) of tunnelling, which was calculated again with the walls' scattering added to the modes' widths. Of the heat in those grains, tunnelling aside, half is carried below 77 cm⁻¹ and nine tenths below 190, and the lowest three branches carry 74%. With tunnelling, the conductivity within such a grain is 3.87 W/(m K) along a, 3.63 along b and 3.90 along c. Tunnelling isn't calculated again for the mean values without four-phonon scattering and with one isotope of each element, but is held at 0.44 W/(m K).", "By the fitted force constants, the lowest optical mode at Γ is 101 cm⁻¹, with 41% of its kinetic energy on O (14% on O4), 36% on Mo (27% on Mo2) and 22% on Ca; and the lowest mode of the waves that double the cell, at the zone-boundary point q = (1, 0, 0) ≡ (0, 1, 0), is 61 cm⁻¹, with 50% of its kinetic energy on Mo (39% on Mo2 and 12% on Mo1) and 41% on O (14% on O2). A mode can be low because its atoms are heavy, so these shares needn't show which atom is held most loosely.", "A separate calculation of its harmonic spectrum, by frozen waves, found no imaginary mode at its own wavevectors.", "The remaining notes are on the crystal's structure and ground state.", "The crystal's relaxation began in space group R32 with 20 atoms in the primitive cell, and didn't keep that symmetry.", "A U works against bonds between atoms of Mo or W, and favours moments in their place. In this crystal, atoms of Mo or W have moments, and their polyhedra share edges or faces. Not all such neighbours really bond. But if these do, their moments, their couplings and the gap may be false, and a form with shorter bonds may be more stable. An oxide may also seem much more stable than it is: of 36 with such moments, the U lowered the energy above the hull in 28, and by over 100 meV per atom in 11."]}, "run_times": {"this_property": ["Drawing of randomly displaced supercells: 5 s on 4 vCPUs (AMD EPYC).", "r²SCAN+U single point, 65 runs (spin-polarised): from 91 s (120 atoms, 6 k-points) to 20 min (200 atoms, 2×2×2 k-mesh) on 16 vCPUs (AMD EPYC), summing to 6.4 h.", "r²SCAN+U single point, with its SCF unconverged, 5 runs (spin-polarised): from 16 min (120 atoms, 2×2×2 k-mesh) to 66 min (200 atoms, 6 k-points) on 16 vCPUs, summing to 3.1 h.", "r²SCAN+U single point, with its SCF unconverged (200 atoms, 2×2×2 k-mesh, spin-polarised): 39 min on 32 vCPUs (AMD EPYC).", "r²SCAN+U single point, 7 runs (spin-polarised): from 25 min (200 atoms, 2×2×2 k-mesh) to 2.2 h (160 atoms, 6 k-points) on 32 vCPUs, summing to 8.7 h.", "r²SCAN+U single point, 2 runs (200 atoms, spin-polarised): 28 min (4 k-points) and 38 min (6 k-points) on 16 vCPUs (AMD EPYC).", "r²SCAN+U single point, out of memory (200 atoms, 2×2×2 k-mesh, spin-polarised): 19 s on 32 vCPUs (AMD EPYC).", "PBEsol+U single point, 2 runs (40 atoms, 24 k-points, spin-polarised): 24 to 47 s each on 4 vCPUs (AMD EPYC).", "PBEsol+U single point, 3 runs (spin-polarised): from 21 s (20 atoms, 192 k-points) to 61 s (40 atoms, 96 k-points) on 16 vCPUs (AMD EPYC), summing to 2.2 min.", "PBEsol+U search for the lowest filling of the orbitals (40 atoms, 9 k-points, spin-polarised, light settings): 8.1 min on 4 vCPUs (AMD EPYC).", "PBEsol+U relaxation (40 atoms, 45 k-points, spin-polarised, 11 steps): 93 s on 16 vCPUs (AMD EPYC).", "PBEsol+U single point with band energies, 3 runs (20 atoms, 192 k-points, spin-polarised): from 26 s (bands at 30 k-points) to 42 s (bands at 186 k-points) on 16 vCPUs (AMD EPYC), summing to 97 s.", "PBEsol+U DFPT permittivity and Born charges with their ground state (20 atoms, 96 k-points, further k-points of its own for the field's response, spin-polarised): 71 s on 16 vCPUs (AMD EPYC).", "phono3py and FourPhonon, phonon Boltzmann transport with three-phonon scattering and randomly sampled four-phonon processes, after a fit of force constants to given forces (20 atoms, 350 three-phonon q-points): 13 min on 16 vCPUs (AMD EPYC).", "Together these used 475 vCPU-hours."]}}